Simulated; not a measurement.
{"material": "amorphous SiO₂/largely crystalline HfO₂ with an oxide layer of 50% Gd and 50% Ti", "family": "dipole layers between amorphous silica and largely crystalline hafnia", "design": {"dopant": "Gd", "codopant": "Ti", "share": 50}, "added_cations_1e14_per_cm2": {"Gd": 3.63, "Ti": 3.63}, "method": "Learned potentials made this structure. NEP89 quenched the two films, and PET-MAD relaxed them, and then, with every mass set to 25 u, melted the middle of the stack at 5000 K, held it at 3200 K for 4.5 ps, cooled it to 1400 K in 9 ps and then to 100 K, and relaxed it. r²SCAN in VASP at 420 eV (PAW, Γ point, dipole correction) then relaxed it for up to 12 steps, towards 0.12 eV/Å. Atoms tagged 0 stayed where the potentials put them, and those tagged 2 moved as one body. A threshold shift is the vacuum step of a blank, which is the same stack with a layer of HfO₂, less this stack's. The learned potential is poor for open 4f shells, so it melted Y in place of Gd, and only the DFT relaxation tells the two apart. There Gd is trivalent, with its 4f electrons held in the core, so their levels are left out of the gap. Our DFT code has no PAW file of Eu, Gd or Yb with 4f in the core, so VASP calculated these cells. The undoped ones are our DFT code's.", "check_against_measurements": "This method missed its check: for six elements, differences between mean shifts were 0.32 V off, where 0.25 was allowed and predicting no change gives 0.44. That supports a large change's direction, and not its size. The other quantities are unchecked. Measured with Gd alone, in other stacks: about −0.35 V from a cap of unknown dose, though +0.11 V without the gate's silicon overlayer (Caraveo-Frescas et al., Applied Physics Letters, 2012). Measured with Ti alone, in other stacks: about +0.25 V for 1 nm of its oxide (Maeng et al., Applied Physics Letters 96, 082905, 2010).", "limits": "There is no silicon channel, gate metal or fixed charge, and the layer was put at the interface by hand. The potentials have no explicit long-range electrostatics. PET-MAD's energies favour large dipoles more than r²SCAN's do, so it probably exaggerates differences between layers. The slab's free faces can set its gap. The melt's height is fixed by an assumed volume for each oxide, which the added thickness mostly repeats.", "note": "This is one small glass. Its step scatters from glass to glass by 0.6 to 1.2 V, depending on the layer, so only the mean of many is a prediction. A state's shares are of its weight inside VASP's PAW spheres, and another division would give other shares.", "zero_of_the_shifts": "The blank only adds HfO₂ to HfO₂, which should shift nothing, yet its vacuum step lies 0.26 ± 0.05 V from that of the stack with no layer, for an unknown cause. So the zero of these shifts is unsure by about that much, and those from the blank were mostly more negative than the measured ones.", "threshold_shift_of_all_cells_V": {"mean": -0.309, "standard_error": 0.072, "cells": 126, "mean_from_the_stack_with_no_layer": -0.04}, "r2SCAN": {"vacuum_step_hafnia_less_silica_eV": -1.109, "slab_gap_eV": 2.935, "highest_filled_state_shares": {"O": 0.92, "Si": 0.0, "Hf": 0.01, "Ti": 0.02, "Gd": 0.05}, "lowest_empty_state_shares": {"O": 0.09, "Si": 0.0, "Hf": 0.06, "Ti": 0.85, "Gd": 0.0}, "threshold_shift_V": -0.571, "largest_force_left_eV_per_angstrom": 0.171, "dopants": {"Gd": {"effective_coordination_number": 4.8, "oxygen_bond_angstrom": 2.272, "share_of_its_oxygens_on_Si": 0.55, "share_of_its_oxygens_on_Hf": 0.55}, "Ti": {"effective_coordination_number": 4.97, "oxygen_bond_angstrom": 1.927, "share_of_its_oxygens_on_Si": 0.06, "share_of_its_oxygens_on_Hf": 0.78}}, "Si_O_Si_bridges": 42, "oxygens_on_one_Si": 12, "O_O_bonds": 0}, "structure_from_the_learned_potentials": {"cell_angstrom": [10.5, 10.5, 29.0], "elements": "O O Si O O Si O Si Si O O O Si O O O O O O O O O O Si O O O O O Si Si O Si Si O O O O Si O O O O Si Si O Si Si Si O O Si Si O Si O O O Si O O O Si O Si O O Si O O O Si O O Hf O O O Hf O Hf O O O O O O Hf O O Hf O O O O O Hf O Hf O Hf O Hf O Hf Hf O Hf Hf Hf O Hf O O Hf O O Hf O Hf O Hf O O O O O O O O Hf Hf O Hf O O O O Hf O Hf O O O Ti O Ti O O Ti O O O O Gd Gd O O Gd O Ti O Gd O O O", "tags": "1011100100000111101111000110011001011110001000101000001011010010000110101212212112111221121111211222112222122221212121221122122111121112222112121111111111111111111111", "positions_angstrom": [[7.787, 9.024, 11.516], [4.267, 9.809, 8.832], [3.24, 1.419, 11.419], [1.085, 3.104, 14.45], [2.114, 1.932, 12.505], [1.011, 0.326, 6.785], [6.202, 9.382, 6.912], [8.265, 10.188, 12.565], [4.406, 6.244, 7.253], [1.91, 1.123, 5.683], [3.037, 5.492, 7.644], [6.726, 3.792, 5.224], [10.164, 8.204, 6.672], [1.091, 6.414, 10.128], [9.667, 4.168, 16.504], [3.924, 0.061, 11.964], [8.83, 3.431, 11.539], [7.624, 4.59, 7.642], [2.439, 8.985, 10.433], [7.124, 0.281, 13.488], [4.296, 2.57, 11.083], [2.507, 1.067, 10.038], [8.337, 10.475, 7.902], [10.288, 6.881, 9.213], [7.386, 8.302, 8.951], [2.079, 4.104, 9.458], [9.861, 7.846, 16.244], [5.408, 3.419, 7.506], [9.9, 5.67, 8.208], [3.003, 9.182, 11.972], [3.16, 9.73, 16.313], [10.489, 1.35, 7.49], [3.357, 1.663, 6.21], [2.168, 5.255, 10.631], [8.288, 2.269, 6.57], [1.777, 4.546, 12.077], [3.707, 5.857, 10.891], [5.199, 5.922, 13.264], [7.612, 7.818, 10.477], [9.252, 4.658, 5.72], [2.946, 2.609, 7.491], [0.332, 9.541, 6.059], [3.893, 8.274, 16.128], [2.288, 4.052, 7.819], [7.985, 3.82, 6.252], [8.599, 2.178, 9.206], [8.44, 2.05, 10.844], [4.647, 9.438, 7.291], [2.758, 10.132, 9.34], [0.233, 6.815, 6.037], [1.908, 10.267, 8.009], [6.268, 4.406, 8.495], [8.918, 1.454, 7.808], [4.84, 5.424, 5.888], [5.863, 2.887, 11.18], [10.433, 8.205, 8.286], [4.051, 7.98, 12.329], [6.288, 3.985, 10.034], [7.622, 9.087, 7.565], [9.024, 6.972, 10.318], [4.16, 0.255, 6.438], [5.475, 5.844, 8.462], [2.157, 3.443, 13.246], [4.175, 7.852, 7.044], [10.364, 5.351, 6.675], [8.543, 8.26, 6.512], [1.026, 4.237, 6.818], [4.84, 6.622, 11.843], [6.359, 6.87, 11.1], [4.233, 2.712, 5.294], [9.14, 0.787, 11.656], [5.255, 3.833, 5.909], [0.384, 7.76, 19.989], [6.701, 0.853, 23.716], [6.836, 2.687, 19.629], [6.704, 4.353, 23.726], [1.45, 0.851, 23.716], [5.645, 0.863, 20.068], [2.745, 9.594, 23.347], [10.468, 9.676, 18.345], [6.992, 6.14, 19.635], [9.471, 2.601, 21.957], [5.512, 9.551, 18.239], [0.433, 5.819, 18.099], [5.208, 2.616, 18.241], [9.143, 7.853, 23.768], [6.749, 6.1, 21.764], [4.274, 4.495, 18.21], [2.422, 3.4, 17.569], [6.746, 9.603, 21.759], [1.777, 6.07, 19.644], [0.366, 0.831, 20.152], [5.641, 7.848, 20.133], [8.221, 0.974, 19.975], [6.75, 2.61, 21.762], [8.153, 4.3, 19.97], [1.144, 4.224, 16.195], [1.498, 6.097, 21.764], [2.748, 2.597, 23.35], [6.702, 7.854, 23.717], [7.028, 9.692, 19.584], [7.321, 8.439, 15.21], [7.997, 9.6, 23.342], [4.218, 9.596, 21.957], [0.084, 0.851, 22.242], [7.998, 2.599, 23.346], [2.791, 1.023, 19.521], [7.998, 6.1, 23.349], [2.747, 6.095, 23.352], [0.083, 7.85, 22.243], [3.891, 7.847, 23.774], [4.397, 0.791, 18.366], [3.896, 4.346, 23.776], [8.123, 7.997, 19.459], [5.332, 7.848, 22.246], [2.882, 7.904, 19.9], [4.22, 6.098, 21.963], [5.55, 3.642, 14.608], [1.45, 7.847, 23.719], [0.087, 4.35, 22.247], [2.904, 4.331, 19.844], [1.543, 9.619, 19.628], [9.142, 0.848, 23.768], [9.469, 9.601, 21.951], [5.619, 4.4, 20.019], [3.89, 0.842, 23.77], [1.5, 2.607, 21.763], [5.584, 6.203, 18.197], [0.297, 4.347, 20.083], [3.084, 6.204, 18.021], [4.311, 7.83, 18.482], [5.337, 4.35, 22.25], [8.423, 5.915, 18.161], [1.588, 2.704, 19.56], [8.984, 1.468, 15.537], [4.223, 2.6, 21.963], [1.496, 9.598, 21.76], [9.146, 4.348, 23.77], [5.332, 0.848, 22.244], [4.741, 4.743, 16.117], [9.712, 7.56, 18.158], [1.453, 4.35, 23.725], [8.006, 10.374, 17.808], [9.47, 6.1, 21.96], [9.417, 4.318, 18.556], [4.309, 0.406, 16.334], [9.466, 0.822, 18.606], [1.801, 9.406, 12.97], [7.992, 2.887, 17.928], [8.928, 7.98, 14.676], [2.885, 9.556, 17.977], [10.465, 2.464, 18.32], [3.613, 3.641, 13.875], [6.151, 3.536, 12.61], [6.969, 0.049, 15.632], [7.913, 5.019, 12.658], [6.837, 1.639, 10.93], [6.374, 2.233, 15.702], [3.803, 6.403, 15.009], [1.86, 5.708, 15.266], [8.214, 2.983, 15.982], [7.525, 4.248, 14.697], [0.706, 0.442, 13.982], [1.836, 10.213, 15.597], [8.953, 6.593, 13.581], [9.434, 9.571, 13.597]]}, "structure_after_r2SCAN": {"cell_angstrom": [10.5, 10.5, 29.0], "elements": "O O Si O O Si O Si Si O O O Si O O O O O O O O O O Si O O O O O Si Si O Si Si O O O O Si O O O O Si Si O Si Si Si O O Si Si O Si O O O Si O O O Si O Si O O Si O O O Si O O Hf O O O Hf O Hf O O O O O O Hf O O Hf O O O O O Hf O Hf O Hf O Hf O Hf Hf O Hf Hf Hf O Hf O O Hf O O Hf O Hf O Hf O O O O O O O O Hf Hf O Hf O O O O Hf O Hf O O O Ti O Ti O O Ti O O O O Gd Gd O O Gd O Ti O Gd O O O", "tags": "1011100100000111101111000110011001011110001000101000001011010010000110101212212112111221121111211222112222122221212121221122122111121112222112121111111111111111111111", "positions_angstrom": [[7.801, 9.218, 11.385], [4.267, 9.809, 8.832], [3.278, 1.464, 11.387], [1.182, 3.342, 14.288], [2.137, 2.078, 12.381], [1.011, 0.326, 6.785], [6.202, 9.382, 6.912], [8.192, 10.382, 12.461], [4.406, 6.244, 7.253], [1.91, 1.123, 5.683], [3.037, 5.492, 7.644], [6.726, 3.792, 5.224], [10.164, 8.204, 6.672], [1.101, 6.452, 10.095], [9.814, 4.888, 16.095], [3.872, 0.09, 11.992], [8.96, 3.597, 11.426], [7.624, 4.59, 7.642], [2.414, 9.016, 10.438], [6.986, 0.447, 13.313], [4.378, 2.577, 11.069], [2.558, 1.097, 10.004], [8.337, 10.475, 7.902], [10.288, 6.881, 9.213], [7.386, 8.302, 8.951], [2.107, 4.13, 9.456], [10.215, 8.562, 15.856], [5.408, 3.419, 7.506], [9.9, 5.67, 8.208], [2.885, 9.251, 12.006], [3.347, 10.546, 15.902], [10.489, 1.35, 7.49], [3.357, 1.663, 6.21], [2.227, 5.339, 10.563], [8.288, 2.269, 6.57], [1.917, 4.687, 12.024], [3.746, 6.001, 10.768], [5.182, 6.027, 13.198], [7.628, 7.924, 10.477], [9.252, 4.658, 5.72], [2.946, 2.609, 7.491], [0.332, 9.541, 6.059], [4.12, 9.107, 15.734], [2.288, 4.052, 7.819], [7.985, 3.82, 6.252], [8.599, 2.178, 9.206], [8.516, 2.197, 10.827], [4.647, 9.438, 7.291], [2.761, 10.143, 9.337], [0.233, 6.815, 6.037], [1.908, 10.267, 8.009], [6.268, 4.406, 8.495], [8.918, 1.454, 7.808], [4.84, 5.424, 5.888], [5.922, 2.961, 11.192], [10.433, 8.205, 8.286], [3.939, 8.025, 12.399], [6.337, 4.041, 10.031], [7.622, 9.087, 7.565], [9.007, 6.992, 10.331], [4.16, 0.255, 6.438], [5.475, 5.844, 8.462], [2.312, 3.563, 13.137], [4.175, 7.852, 7.044], [10.364, 5.351, 6.675], [8.543, 8.26, 6.512], [1.026, 4.237, 6.818], [4.808, 6.737, 11.796], [6.348, 7.022, 11.103], [4.233, 2.712, 5.294], [9.207, 0.959, 11.666], [5.255, 3.833, 5.909], [0.617, 8.624, 19.526], [6.936, 1.706, 23.212], [7.096, 3.487, 19.178], [6.939, 5.206, 23.221], [1.685, 1.704, 23.212], [5.863, 1.669, 19.583], [2.98, 10.447, 22.843], [10.713, 10.522, 17.876], [7.212, 6.982, 19.141], [9.706, 3.454, 21.452], [5.741, 10.417, 17.718], [0.611, 6.664, 17.711], [5.496, 3.454, 17.84], [9.378, 8.706, 23.264], [6.984, 6.953, 21.26], [4.51, 5.3, 17.859], [2.802, 4.022, 17.25], [6.981, 10.456, 21.254], [2.006, 6.93, 19.157], [0.574, 1.714, 19.646], [5.859, 8.726, 19.63], [8.434, 1.754, 19.551], [6.985, 3.463, 21.258], [8.33, 5.136, 19.411], [1.287, 4.511, 15.897], [1.733, 6.95, 21.26], [2.983, 3.45, 22.846], [6.937, 8.707, 23.213], [7.237, 10.498, 19.125], [7.382, 8.764, 15.318], [8.232, 10.453, 22.838], [4.453, 10.449, 21.452], [0.319, 1.704, 21.738], [8.233, 3.452, 22.842], [3.039, 1.83, 19.151], [8.233, 6.953, 22.845], [2.982, 6.948, 22.847], [0.318, 8.703, 21.739], [4.126, 8.7, 23.27], [4.593, 1.678, 17.929], [4.131, 5.199, 23.272], [8.337, 8.808, 19.052], [5.567, 8.701, 21.742], [3.097, 8.729, 19.39], [4.455, 6.951, 21.459], [5.625, 4.107, 14.446], [1.685, 8.7, 23.215], [0.322, 5.204, 21.742], [3.106, 5.22, 19.414], [1.768, 10.483, 19.151], [9.378, 1.701, 23.263], [9.704, 10.454, 21.446], [5.847, 5.24, 19.575], [4.126, 1.695, 23.265], [1.735, 3.46, 21.259], [5.792, 7.034, 17.744], [0.504, 5.128, 19.6], [3.318, 7.025, 17.495], [4.534, 8.666, 17.995], [5.572, 5.203, 21.746], [8.642, 6.785, 17.672], [1.846, 3.523, 19.115], [9.298, 2.041, 15.053], [4.458, 3.453, 21.458], [1.731, 10.451, 21.256], [9.381, 5.201, 23.266], [5.567, 1.701, 21.74], [4.893, 5.347, 15.831], [9.933, 8.426, 17.762], [1.688, 5.203, 23.22], [8.255, 11.075, 17.394], [9.706, 6.953, 21.456], [9.668, 5.207, 18.053], [4.477, 1.236, 15.887], [9.651, 1.694, 18.138], [1.661, 9.498, 12.952], [8.391, 3.392, 17.578], [8.918, 8.269, 14.585], [3.131, 10.427, 17.568], [10.886, 3.292, 17.713], [3.767, 3.633, 13.774], [6.256, 3.73, 12.532], [6.826, 0.418, 15.483], [7.997, 5.316, 12.357], [6.926, 1.743, 10.957], [6.636, 2.73, 15.505], [3.826, 7.035, 14.861], [2.025, 5.968, 14.947], [8.42, 3.48, 15.593], [7.625, 4.734, 14.437], [0.52, 0.809, 13.794], [1.988, 10.968, 15.258], [8.879, 6.976, 13.356], [9.311, 9.813, 13.521]]}, "run_times": ["melt and quench of 2 cells with the learned potential PET-MAD, 64 runs (166 atoms): 3,699 to 5,642 s each on 4 vCPUs (AMD EPYC).", "r²SCAN relaxation in VASP, 128 runs (166 atoms): 1,316 to 18,866 s each on 16 vCPUs (AMD EPYC, Intel Xeon).", "HSE06 single point in VASP, 4 runs (166 atoms): 1,279 to 2,992 s each on 16 vCPUs (AMD EPYC, Intel Xeon)."]}